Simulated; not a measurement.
{"formula": "TiRuSi", "space_group": "Pnma", "property": "surface energy and work function", "of": {"face": "(1 0 0)", "termination": "Ti, with Ru at 0.94 Å beneath it as cut"}, "method": {"name": "r²SCAN on a slab", "program": "dft", "known_error": "In our r²SCAN tests, work functions were 0.2 eV too low on average and up to 0.7 (37 faces of 16 crystals), and five elements' mean surface energies within 21% of measurement; compounds' are untested."}, "notes": ["The surface stress is rough: in our test on one face of a metal, it went from 0.8 to 1.9 N/m with the mesh and the thickness.", "The cut parts a slightly buckled plane of atoms, and a face that ends in the whole plane can have very different values.", "The cut breaks 21.2 Ti–Ru (2.76 to 2.87 Å), 14.2 Ti–Si (2.70 Å), 14.2 Ti–Ti (3.17 to 3.38 Å), 7.1 Ru–Ru (2.93 Å) and 7.1 Ru–Si (2.40 Å) bonds per nm², for the two new faces together.", "The slab is bare and stoichiometric. A learned potential (PET-OMat) chose its cut and starting positions, from which r²SCAN relaxed it. A reconstruction may have been missed, and no other thickness was tried.", "The remaining notes are on the crystal's structure and ground state.", "The crystal lies 55 meV per atom above another structure of this formula, a measured one (COD 1523929) in space group Ima2.", "A real form can lie above another if it is made at high pressure or temperature. DFT can also misrank two forms, as r²SCAN puts rutile above anatase, and hcp Co above bcc."], "structure": {"cell": {"a": 6.122, "b": 3.973, "c": 7.114}, "sites": [["Ti", "4c", 0.0086, 0.25, 0.1922], ["Ru", "4c", 0.163, 0.25, 0.5559], ["Si", "4c", 0.2775, 0.25, 0.8796]], "relaxed_in": "r²SCAN", "starting_structure": "a calculated one from the Materials Project", "slab": {"atoms": 24, "thickness_A": 12.2, "surface_cell": {"a": 3.97, "b": 7.11, "gamma": 90.0}}}, "values": {"surface_energy_J_per_m2": 2.51, "work_function_eV": 3.16, "tensile_surface_stress_averaged_over_directions_N_per_m": -0.9, "outer_atoms_move_out_from_slab_middle_A": {"Ti": -0.45}}, "ground_state": {"method": "r²SCAN", "program": "dft", "energy_above_hull_meV_per_atom": 55, "magnetic_order": "none"}, "run_times": {"this_property": ["The learned potential PET-OMat, first guess at the structure, which DFT may not use (12 atoms): 8 s on 4 vCPUs (AMD EPYC).", "The learned potential PET-OMat, screening and relaxations of candidate slabs, 3 runs (at most 112 atoms): from 45 s (1 face) to 3.4 min (13 faces) on 16 vCPUs (AMD EPYC), summing to 5.1 min.", "r²SCAN relaxation in a fixed cell, 3 runs (cell with vacuum): from 35 s (24 atoms, 60 k-points, 5 steps) to 51 s (36 atoms, 40 k-points, 6 steps) on 16 vCPUs (AMD EPYC), summing to 2.0 min.", "r²SCAN single point, 6 runs: from 17 s (12 atoms, 1,260 k-points) to 39 s (36 atoms, 84 k-points, cell with vacuum) on 16 vCPUs (AMD EPYC), summing to 2.5 min.", "Together these used 2.6 vCPU-hours.", "These runs were for 3 cuts of its faces together."]}}